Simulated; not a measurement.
{"formula": "La2O3", "space_group": "P-3m1", "property": "a dopant's or impurity's charge states, levels and formation energy", "of": {"defect": "As on La's site"}, "series": ["Guests on La's site in La2O3 (P-3m1)", "As on La's site in different crystals"], "results": {"r²SCAN": {"method": {"name": "r²SCAN supercell at one k-point, searched from several starting structures in PBEsol, corrected for its size, and set against HSE06's band edges, with the energies of the states that are stable or nearly so from a larger supercell of 120 atoms", "program": "VASP 6.6.1 for the supercells and the alignment of the band edges, and our DFT code for the host's permittivities, gap in HSE06 and competing phases, with our own scripts for the search, the relaxations and the size correction", "known_error": "As it's run here, against 16 measured levels of s and p elements on a site (12 in Si or Ge), this method was 0.09 eV off on average, or 7% of the gap (34% at worst), where guessing mid-gap is 31% off. That passed our mark. It gave no value for 2 more. The tests of the method as it's run here weren't blind: the calculation, and our rules for which values count, were refined after results on those cases had been seen, though nothing was fitted to them. Formation energies were checked only for 8 interstitial 3d metals in Si, and were 0.43 eV (16%) from measured ones on average, and mostly too low.", "formation_energies": "They are VASP's, all lowered by 0.10 eV, which is our DFT code's difference from it on single points at a charge of 0, each with its own elements. That is because VASP's PAW files here are lighter. At a charge of +2 the shifted energy still lies about 0.10 eV above our DFT code's."}, "values": {"host_band_gap_in_HSE06_eV": 5.28, "stable_charges": [2, 0], "further_charges_may_be_stable": true, "transition_levels": [{"charges": "+2/0", "above_valence_band_eV": 2.26, "below_conduction_band_eV": 3.02}], "formation_energy_with_fermi_level_at_valence_band_top_eV": {"+2": -3.29, "+1": -0.45, "0": 1.23}, "formation_energy_with_fermi_level_in_mid_gap_eV": 1.23, "growth_for_these_energies": {"favours_the_defect": "most", "chemical_potentials_from_elements_at_0_K_eV": {"As": -0.1, "La": -5.18}, "in_equilibrium_with": ["solid LaAsO₃ from the Materials Project"]}}, "bader_charges": {"method": "Bader's partition of r²SCAN's density in our DFT code, on VASP's structures and spins, in units of e. They are usually much smaller than formal charges.", "by_the_cell's_charge": {"+2": {"guest": 2.8, "atom_that_it_replaces": 2.09, "nearest_neighbours": [{"element": "O", "count": 4, "mean_charge": -1.3, "in_the_perfect_crystal": -1.37}]}, "0": {"guest": 1.71, "atom_that_it_replaces": 2.09, "nearest_neighbours": [{"element": "O", "count": 3, "mean_charge": -1.33, "in_the_perfect_crystal": -1.37}]}}}, "second_code": {"method": "Our DFT code repeated the stable states in r²SCAN as single points on VASP's structures and spins, with its own PAW files and its own energies of the elements. It then searched each for a lower electronic state, with the spin free and the atoms held. The structures, the band edges, any change in a larger supercell and any hydrogen-like estimate are taken from the first calculation, so those aren't checked.", "levels_above_valence_band": {"(+2/0)": {"VASP_eV": 2.26, "dft_eV": 2.31, "difference_as_percent_of_the_gap": 0.9}}, "formation_energy_from_the_elements_in_mid_gap": {"VASP_eV": 6.42, "dft_eV": 6.31, "difference_as_percent": -1.6}, "search_by_charge": {"+2": "It found no state more than 0.05 eV lower.", "0": "It found no state more than 0.05 eV lower."}}, "g0w0": {"method": "Our DFT code ran G₀W₀ from r²SCAN, without spin–orbit coupling, on the host's own cell, with a k-mesh of 5×5×4, and on the defect's closed shells, with the supercell's 60 sites and one k-point. A closed shell's quasiparticle gives the level with the atoms held, and our own code corrects that for the cell's size, taking its charge as a point. VASP's energy of the relaxation that follows is added where an electron leaves, and subtracted where one arrives. A level that takes several electrons at once is the mean of its steps. These levels weren't converged in the cell's size or checked against measurements, and a d or f level can depend strongly on the functional from which G₀W₀ starts.", "host's_gap_eV": 5.56, "levels": {"(+2/0)": {"r²SCAN's_level_as_percent_of_HSE06's_gap": 43, "G₀W₀'s_level_above_its_valence_band_eV": 2.37, "as_percent_of_its_gap": 43, "steps": [{"from_charge": 2, "to_charge": 1, "G₀W₀'s_level_with_the_atoms_held_eV": 5.15, "r²SCAN's_relaxation_energy_eV": 1.95}, {"from_charge": 0, "to_charge": 1, "G₀W₀'s_level_with_the_atoms_held_eV": 0.57, "r²SCAN's_relaxation_energy_eV": 0.85, "change_in_a_larger_supercell_eV": 0.1}]}}}}, "HSE06": {"method": {"name": "HSE06 supercell at one k-point, with the atoms relaxed from where r²SCAN left them after a search in PBEsol, and corrected for its size, with r²SCAN's changes of energy in a larger supercell of 120 atoms", "program": "Our DFT code, after the semilocal runs in VASP 6.6.1, with our own scripts for the search, the relaxations and the size correction", "known_error": "As it's run here, against 18 measured levels of s and p elements on a site (13 in Si or Ge), this method was 0.08 eV off on average, or 9% of the gap (36% at worst), and mostly too high, where guessing mid-gap is 32% off. That passed our mark. The tests of the method as it's run here weren't blind: the calculation, and our rules for which values count, were refined after results on those cases had been seen, though nothing was fitted to them."}, "values": {"host_band_gap_eV": 5.23, "stable_charges": [2, 0], "further_charges_may_be_stable": true, "transition_levels": [{"charges": "+2/0", "above_valence_band_eV": 2.4, "below_conduction_band_eV": 2.83}]}}, "DD-RSH-CAM": {"method": {"name": "DD-RSH-CAM supercell at one k-point, with the atoms relaxed from where r²SCAN left them after a search in PBEsol, and corrected for its size, with r²SCAN's changes of energy in a larger supercell of 120 atoms", "program": "Our DFT code, after the semilocal runs in VASP 6.6.1, with our own scripts for the search, the relaxations and the size correction", "known_error": "As it's run here, against 16 measured levels of s and p elements on a site (13 in Si or Ge), this method was 0.10 eV off on average, or 10% of the gap (42% at worst), and mostly too high, where guessing mid-gap is 31% off. That passed our mark. It gave no value for 2 more. The tests of the method as it's run here weren't blind: the calculation, and our rules for which values count, were refined after results on those cases had been seen, though nothing was fitted to them."}, "values": {"host_band_gap_eV": 6.23, "stable_charges": [2, 0], "further_charges_may_be_stable": true, "transition_levels": [{"charges": "+2/0", "above_valence_band_eV": 3.26, "below_conduction_band_eV": 2.97}]}}}, "agreement": "The functionals r²SCAN, HSE06 and DD-RSH-CAM agree that this defect can turn positive (a donor level), and that it is stable at a charge of +2 and 0. A level counts here however deep it is, and needn't dope the crystal. Further charges may be stable in each. The one level that can be compared is (+2/0): r²SCAN, HSE06 and DD-RSH-CAM put it 43%, 46% and 52% of the way up their gaps, and differ by 9% of the gap. These results aren't independent: the hybrids start from r²SCAN's structures and spins, or from each other's, and try no other charge, and r²SCAN takes HSE06's band edges.", "formation_energy_from_the_elements_in_mid_gap": {"about": "The guest comes from its element at 0 K, and any atom that it replaces returns to its own, so no compound limits their chemical potentials. The Fermi level is in the middle of HSE06's gap, and each method has its own lowest charge there. The elements have r²SCAN's structures and magnetic orders in each method, but for weak moments and moves worth under 0.05 eV, and any change that r²SCAN found in a larger supercell is added in each. Unless it's noted otherwise, the r²SCAN and rev-vdW-DF2 values are VASP's, shifted by our DFT code's difference from it on single points in r²SCAN. The HSE06 value comes from the same code and supercells as its levels, with no dispersion forces. The rev-vdW-DF2 value comes from single points in VASP on r²SCAN's structures and spins, at each charge within 0.5 eV of the lowest in r²SCAN. HSE06's and rev-vdW-DF2's formation energies haven't been checked against measurements. HSE06's value rests on elemental La, and a hybrid is poorly suited to a metal with partly filled d bands.", "r²SCAN": {"program": "VASP, shifted towards our DFT code", "charge": 0, "energy_eV": 6.31}, "HSE06": {"program": "our DFT code", "charge": 0, "energy_eV": 6.13, "by_charge_with_fermi_level_at_valence_band_top_eV": {"+2": 1.32, "0": 6.13}}, "rev-vdW-DF2": {"program": "VASP, shifted towards our DFT code", "charge": 0, "energy_eV": 6.03}, "agreement": {"on_the_sign": "they agree", "spread_eV": 0.28, "spread_as_percent_of_the_mean_size": 5}}, "explaining_quantities": {"about": "These are for the first supercell, and the charges that came out stable, except those whose energy is only an estimate. Each functional relaxes from the last one's structure, and stops once it's predicted to gain under 8 meV more (16 in r²SCAN, after its first step), so distances may be a few hundredths of an Å off its own minimum, or still the last one's. One k-point can split bonds that should be equal, by as much as 6% for a soft centre in a narrow gap, and so a splitting of that size doesn't show a real distortion. A guest's move off its site may be false too. Orbitals are Kohn–Sham ones at the supercell's one k-point, which misses the band edges, and count from that functional's own valence-band top with no correction for the cell's charge, so they aren't transition levels. The nearest atoms needn't all be bonded.", "host_band_edges_on_r²SCAN's_structure_with_the_mean_potentials_aligned": {"r²SCAN": {"valence_band_top_eV": 0.0, "conduction_band_bottom_eV": 4.24}, "HSE06": {"valence_band_top_eV": -0.69, "conduction_band_bottom_eV": 4.59}}, "host_static_permittivity_in_r²SCAN_principal_values": [26.0, 26.0, 26.7], "r²SCAN": {"moments_and_shares": "within VASP's atomic spheres", "nearest_atoms_of_the_replaced_atom_Å": {"O": [2.36, 2.36, 2.36, 2.45, 2.73, 2.73, 2.73]}, "by_charge": {"+2": {"nearest_atoms_Å": {"O": [1.7, 1.7, 1.7, 1.73], "La": [3.53, 3.53, 3.53]}, "guest_off_its_site_Å": 0.71, "largest_move_of_a_host_atom_Å": 0.69, "the_cell's_moment_μB": 0, "highest_filled_orbital": {"eV": 0.06, "percent_on_the_guest": 0}, "lowest_empty_orbital": {"eV": 3.88, "percent_on_the_guest": 20}}, "0": {"nearest_atoms_Å": {"O": [1.82, 1.82, 1.82, 3.01, 3.02, 3.02, 3.49]}, "guest_off_its_site_Å": 0.03, "largest_move_of_a_host_atom_Å": 1.02, "the_cell's_moment_μB": 0, "highest_filled_orbital": {"eV": 0.62, "percent_on_the_guest": 24}, "lowest_empty_orbital": {"eV": 4.26, "percent_on_the_guest": 1}}}}, "HSE06": {"moments_and_shares": "Hirshfeld's and Voronoi's, in our DFT code", "nearest_atoms_of_the_replaced_atom_Å": {"O": [2.36, 2.36, 2.36, 2.44, 2.73, 2.73, 2.73]}, "by_charge": {"+2": {"nearest_atoms_Å": {"O": [1.68, 1.68, 1.68, 1.72], "La": [3.53, 3.53, 3.53]}, "guest_off_its_site_Å": 0.71, "largest_move_of_a_host_atom_Å": 0.7, "the_cell's_moment_μB": 0, "highest_filled_orbital": {"eV": 0.04, "percent_on_the_guest": 0}, "lowest_empty_orbital": {"eV": 5.12, "percent_on_the_guest": 10}}, "0": {"nearest_atoms_Å": {"O": [1.81, 1.81, 1.81, 3.05, 3.05, 3.05, 3.5]}, "guest_off_its_site_Å": 0.03, "largest_move_of_a_host_atom_Å": 1.03, "the_cell's_moment_μB": 0, "highest_filled_orbital": {"eV": 0.72, "percent_on_the_guest": 29}, "lowest_empty_orbital": {"eV": 5.3, "percent_on_the_guest": 1}}}}, "DD-RSH-CAM": {"moments_and_shares": "Hirshfeld's and Voronoi's, in our DFT code", "nearest_atoms_of_the_replaced_atom_Å": {"O": [2.36, 2.36, 2.36, 2.44, 2.73, 2.73, 2.73]}, "by_charge": {"+2": {"nearest_atoms_Å": {"O": [1.67, 1.67, 1.67, 1.71], "La": [3.52, 3.52, 3.52]}, "guest_off_its_site_Å": 0.71, "largest_move_of_a_host_atom_Å": 0.71, "the_cell's_moment_μB": 0, "highest_filled_orbital": {"eV": 0.01, "percent_on_the_guest": 0}, "lowest_empty_orbital": {"eV": 6.25, "percent_on_the_guest": 6}}, "0": {"nearest_atoms_Å": {"O": [1.79, 1.79, 1.79, 3.08, 3.08, 3.08, 3.49]}, "guest_off_its_site_Å": 0.01, "largest_move_of_a_host_atom_Å": 1.06, "the_cell's_moment_μB": 0, "highest_filled_orbital": {"eV": 0.98, "percent_on_the_guest": 35}, "lowest_empty_orbital": {"eV": 6.33, "percent_on_the_guest": 1}}}}}, "structure": {"host": {"relaxed_in": "r²SCAN", "relaxed_by": "our DFT code", "cell": {"a": 3.935, "c": 6.127}, "sites": [["La", "2d", "1/3", "2/3", 0.2462], ["O", "1a", 0, 0, 0], ["O", "2d", "1/3", "2/3", 0.6461]], "starting_structure": "a calculated one from the Materials Project"}, "defect_in_r²SCAN": {"supercell_vectors_Å": [[7.871, 0.0, -6.127], [-3.935, 6.816, -6.127], [3.935, 6.816, 6.127]], "the_16_nearest_atoms_from_the_guest_by_charge_Å": {"+2": [["O", 0.04, 1.66, -0.36], ["O", 1.42, -0.87, -0.35], ["O", -1.46, -0.8, -0.35], ["O", 0.0, 0.01, 1.73], ["La", -2.05, -1.13, 2.64], ["La", 2.0, -1.21, 2.65], ["La", 0.05, 2.34, 2.65], ["O", 2.4, 1.16, -2.37], ["O", -2.21, 1.5, -2.37], ["O", -0.2, -2.67, -2.37], ["La", -1.91, -3.38, -0.7], ["La", 3.88, 0.04, -0.71], ["La", -1.97, 3.34, -0.71], ["La", 2.04, 3.34, -0.81], ["La", 1.87, -3.44, -0.81], ["La", -3.92, 0.09, -0.81]], "0": [["O", 1.41, -0.83, 0.8], ["O", 0.02, 1.64, 0.79], ["O", -1.43, -0.8, 0.79], ["O", -0.04, -2.58, -1.56], ["O", 2.25, 1.26, -1.56], ["O", -2.22, 1.33, -1.56], ["O", 0.0, 0.0, 3.49], ["O", 0.0, 0.0, -3.69], ["La", 1.96, -1.1, -3.0], ["La", -0.04, 2.25, -2.99], ["La", -1.93, -1.16, -3.0], ["La", 3.85, 0.06, 0.04], ["La", -1.99, 3.31, 0.04], ["La", 1.94, 3.34, 0.02], ["La", 1.92, -3.35, 0.02], ["La", -1.87, -3.38, 0.04]]}}}, "notes": {"on all the methods": ["Charges from +2 to 0 were calculated, in a supercell of 60 atoms whose images lie 10.0 Å apart. There, at one mean-value k-point, away from Γ, VASP relaxed 41 defect structures with PBEsol, and then, with r²SCAN, the best at each charge that the defect held. A relaxation stops, often at its first step in the second functional, once it is predicted to gain under 4 meV more in the first or 8 meV in the second (16 after its first step), and that gain is counted. One that runs out of steps may have up to 50 meV left. The size correction (after Kumagai and Oba) uses a static permittivity of 26 to 27 by axis. Of the structures in PBEsol, 24 began from random distortions, at charges of +2 and 0. Where PBEsol left other forms near the best there, the lowest few were relaxed in r²SCAN too. Last, four in PBEsol began from the best structure of a nearby charge. That stage found no clearly lower state that is counted.", "Much of the conduction-band bottom lies on La, whose 4f levels r²SCAN misplaces, so the defect's levels are less sure than usual. No run was made at a negative charge, since the search stops where PBEsol shows no level of the defect's own for more electrons, so such a state isn't ruled out.", "Only the nearest neighbours are listed, so longer bonds may be left out.", "Every value leaves out spin–orbit coupling, which in r²SCAN hardly changes the host's gap.", "The host was relaxed with its symmetry kept. On a coarser k-mesh that both codes took, VASP's gap with the supercell's PAW files differs from our DFT code's in HSE06 by +0.012 eV (+0.2%), and in DD-RSH-CAM by +0.013 eV (+0.2%).", "DD-RSH-CAM's share of exact exchange comes from the electronic permittivity in r²SCAN, and wasn't made self-consistent. Fitted to the screening in the random-phase approximation on r²SCAN's bands, its inverse range is 1.44 Å⁻¹.", "The search can still miss a lower structure. In 91 settled defects of a random sample, twelve further random starting structures at each charge that they held lowered the least energy at some Fermi level by over 0.1 eV in 11, in r²SCAN's first supercell. The median of those falls was 0.4 eV (17% of the gap), and the largest 1.9 eV. Counting unstable charges too, 27 of 424 states fell by over 0.1 eV. This record's values include no such further random structures.", "To scale any error here, 0.1 eV is 1.9% of this crystal's gap in HSE06. The tests and other runs of ours that the methods' notes cite mostly used earlier builds of the programs."], "on r²SCAN": ["Aligned by the mean electrostatic potential, HSE06's valence-band top lies 0.69 eV below r²SCAN's, and its conduction-band bottom 0.35 eV above r²SCAN's, whose gap is 4.24 eV with the supercell's settings. Unless it is said below, a deep level stays put while those edges move, so its depth changes by that edge's shift.", "With r²SCAN, VASP also relaxed the states that are stable or nearly so in a larger supercell, of 120 atoms whose images lie 13.6 Å apart, and corrected them likewise. That changed their energies by −0.04 eV at +2, −0.03 eV at +1 and +0.07 eV at 0. The results include those changes, while the structures are the first cell's. Any other charge takes the change of the nearest one that was repeated. Counting from the valence-band top, the first cell alone gave (+2/0) at 2.20 eV.", "The level (+2/0) takes more than one electron at once (negative U), and there the charge +1 lies 0.58 eV higher.", "At a charge of +2, it has 4 O at 1.70 to 1.73 Å, where La had 7 O at 2.37 to 2.73 Å (of which 3 O are now 3.57 Å away), and lies 0.7 Å off the site. At a charge of 0, it has 3 O at 1.82 Å, where La had 7 O at 2.37 to 2.73 Å (of which 4 O are now 3.01 to 3.49 Å away), and one O atom has moved 1.0 Å away from the defect's site.", "O₂ is taken as no richer than at 1000 K and 1 bar, and all else is at 0 K. With the Fermi level less than 1.64 eV above the valence-band top its energy is below zero, so it would form until it had pushed the Fermi level back.", "HSE06 often makes so wide a gap too narrow, by a few tenths of an eV or, in the widest, by over 2 eV, so levels may lie further from one edge or both than is given, and one just inside the true gap may be missed. The edges' error also passes into the formation energies of charged states, and of those with a shallow or localised carrier.", "The chemical potentials rest on energies at 0 K in r²SCAN, by our DFT code, of the elements, the host and any competing phases, each relaxed within its symmetry and searched for lower magnetic states in small cells. Those phases were picked from lists of known and predicted crystals by earlier calculations and learned potentials' estimates, so one may have been missed. Unmeasured cells that seem to be only the host with a little of the guest weren't counted.", "The formation energy depends only on the difference between the two chemical potentials, and other pairs may give the same."], "on HSE06": ["Our DFT code then relaxed the perfect cell and three of the defect's structures in HSE06, on the same lattice. The perfect cell's atoms moved by up to 0.01 Å, which gained 0.01 eV, and the defect's structures were given the same moves beforehand. The valence-band top and the gap of 5.23 eV are HSE06's by our DFT code for the crystal's own cell, whose atoms were relaxed likewise, but on a k-mesh and with its symmetry kept. That narrowed the gap by 0.05 eV.", "At each structure's end our DFT code searched for a lower electronic state, with the net spin free. The atoms were held in that search, so it can miss a state that is lower only once they have moved. For the states that count it found none more than 0.03 eV lower.", "With r²SCAN, VASP also relaxed the states that are stable or nearly so in a larger supercell, of 120 atoms whose images lie 13.6 Å apart, and corrected them likewise. That changed their energies by −0.04 eV at +2, −0.03 eV at +1 and +0.07 eV at 0. HSE06 wasn't run in that cell, and its energies at those charges are given the same changes. Any other charge takes the change of the nearest one that was repeated.", "As the Fermi level rises through the gap, the defect's charge goes from +2 to 0. (+2/0) lies 2.40 eV above the valence-band top and 2.83 eV below the conduction-band bottom. It takes more than one electron at once (negative U), and there the charge +1 lies 0.73 eV higher. No negative state was found to be stable in the gap.", "Counting from the valence-band top, the study from r²SCAN's energies, in HSE06's gap of 5.28 eV on r²SCAN's structure, has (+2/0) at 2.26 eV.", "At a charge of +2, it has 4 O at 1.68 to 1.72 Å, where La had 7 O at 2.36 to 2.73 Å (of which 3 O are now 3.59 Å away), and lies 0.7 Å off the site, and 3 O atoms have moved 0.7 Å towards the defect's site. At a charge of 0, it has 3 O at 1.81 Å, where La had 7 O at 2.36 to 2.73 Å (of which 4 O are now 3.05 to 3.50 Å away), and one O atom has moved 1.0 Å away from the defect's site.", "The defect's own relaxation in HSE06 gained 0.03 eV at +2, 0.02 eV at +1 and 0.03 eV at 0.", "HSE06 often makes so wide a gap too narrow, by a few tenths of an eV or, in the widest, by over 2 eV, so levels may lie further from one edge or both than is given, and one just inside the true gap may be missed."], "on DD-RSH-CAM": ["Our DFT code then relaxed the perfect cell and three of the defect's structures in DD-RSH-CAM, on the same lattice. The perfect cell's atoms moved by up to 0.01 Å, which gained 0.03 eV, and the defect's structures were given the same moves beforehand. The valence-band top and the gap of 6.23 eV are DD-RSH-CAM's by our DFT code for the crystal's own cell, whose atoms were relaxed likewise, but on a k-mesh and with its symmetry kept. That narrowed the gap by 0.07 eV. DD-RSH-CAM's share of exact exchange falls from 100% at short range to 22% at long range, which is the inverse of the crystal's electronic permittivity, and is half way between at 0.3 Å.", "At each structure's end our DFT code searched for a lower electronic state, with the net spin free. The atoms were held in that search, so it can miss a state that is lower only once they have moved. For the states that count it found none more than 0.03 eV lower.", "With r²SCAN, VASP also relaxed the states that are stable or nearly so in a larger supercell, of 120 atoms whose images lie 13.6 Å apart, and corrected them likewise. That changed their energies by −0.04 eV at +2, −0.03 eV at +1 and +0.07 eV at 0. DD-RSH-CAM wasn't run in that cell, and its energies at those charges are given the same changes. Any other charge takes the change of the nearest one that was repeated.", "As the Fermi level rises through the gap, the defect's charge goes from +2 to 0. (+2/0) lies 3.26 eV above the valence-band top and 2.97 eV below the conduction-band bottom. It takes more than one electron at once (negative U), and there the charge +1 lies 0.80 eV higher. No negative state was found to be stable in the gap.", "Counting from the valence-band top, the study from r²SCAN's energies, in HSE06's gap of 5.3 eV, has (+2/0) at 2.26 eV. That puts (+2/0) 3.03 eV below HSE06's conduction-band bottom.", "At a charge of +2, it has 4 O at 1.67 to 1.71 Å, where La had 7 O at 2.36 to 2.73 Å (of which 3 O are now 3.61 Å away), and lies 0.7 Å off the site, and 3 O atoms have moved 0.7 Å towards the defect's site. At a charge of 0, it has 3 O at 1.79 Å, where La had 7 O at 2.36 to 2.73 Å (of which 4 O are now 3.08 to 3.49 Å away), and one O atom has moved 1.1 Å away from the defect's site.", "The defect's own relaxation in DD-RSH-CAM gained 0.09 eV at +2, 0.07 eV at +1 and 0.08 eV at 0.", "In our tests on oxides of Zn, Cd or main-group metals, DD-RSH-CAM's gap was usually wider than the measured one, in nine of them by 0.7 eV on average. So this gap may be too wide, and levels may lie nearer one edge or both than is given."]}, "run_times": ["HSE06 single point, with a search for lower states, in our DFT code (60 atoms): 315 s on 8 vCPUs (AMD EPYC).", "HSE06 relaxation, with a search for lower states, in our DFT code, 4 runs (60 atoms): 194 to 1,404 s each on 8 vCPUs (AMD EPYC, Intel Xeon).", "HSE06 band edges of the host in our DFT code (5 atoms): 12 s on 16 vCPUs (AMD EPYC).", "HSE06 relaxation of the host's own cell in our DFT code (5 atoms): 23 s on 8 vCPUs (AMD EPYC).", "HSE06 band edges of the host in our DFT code (5 atoms): 26 s on 8 vCPUs (AMD EPYC).", "DD-RSH-CAM single point, with a search for lower states, in our DFT code (60 atoms): 382 s on 8 vCPUs (AMD EPYC).", "DD-RSH-CAM relaxation, with a search for lower states, in our DFT code, 4 runs (60 atoms): 399 to 2,625 s each on 8 vCPUs (AMD EPYC, Intel Xeon).", "DD-RSH-CAM band edges of the host in our DFT code (5 atoms): 14 s on 16 vCPUs (AMD EPYC).", "DD-RSH-CAM relaxation of the host's own cell in our DFT code (5 atoms): 40 s on 8 vCPUs (Intel Xeon).", "DD-RSH-CAM band edges of the host in our DFT code (5 atoms): 98 s on 8 vCPUs (Intel Xeon).", "HSE06 single point of a reference in our DFT code, 2 runs (2 to 4 atoms): 57 to 67 s each on 8 vCPUs (AMD EPYC).", "r²SCAN single point, with a search for lower states, in our DFT code, 3 runs (60 atoms): 45 to 70 s each on 8 vCPUs (AMD EPYC).", "r²SCAN single point of a reference in our DFT code, 2 runs (2 to 4 atoms): 5 to 6 s each on 8 vCPUs (AMD EPYC).", "G₀W₀ of the host in our DFT code (5 atoms): 14 s on 16 vCPUs (AMD EPYC).", "G₀W₀ of a doped supercell in our DFT code, 2 runs (60 atoms): 209 to 508 s each on 16 vCPUs (Intel Xeon)."]}